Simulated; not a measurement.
{"formula": "TiOCl", "space_group": "Pmmn", "property": "the elastic constants, and the bulk, shear and Young's moduli", "method": {"name": "small strains, starting from the crystal as relaxed in r²SCAN+rVV10", "program": "our DFT code", "run_in": "r²SCAN+rVV10", "as_run": ["Our DFT code strained the relaxed crystal, in r²SCAN+rVV10."], "by_quantity": ["bulk modulus: r²SCAN+rVV10, Hill's mean"], "in_general": "The cell is strained slightly along each independent direction, its atoms are relaxed, and the elastic constants are read from the stresses, in the ground state's own method and magnetic order. The moduli are Hill's means for a dense polycrystal at 0 K. They say how a perfect crystal gives at first, and nothing of when it yields or breaks. Our DFT code, VASP or ABINIT gives the forces and stresses, and our own scripts fit the constants to them. Outside our DFT code they also relax the atoms, and they correct VASP's stress for its cutoff."}, "notes": ["Our DFT code strained the relaxed crystal, in r²SCAN+rVV10."], "caution": "Some of these results are doubtful; see the notes after them.", "values": {"bulk_modulus_in_GPa": 41, "shear_modulus_in_GPa": 28, "Young's_modulus_in_GPa": 68}, "structure": {"origin_choice": 2, "cell": {"a": 3.357, "b": 3.762, "c": 8.01}, "sites": [["Ti", "2a", 0.25, 0.25, 0.1207], ["O", "2b", 0.25, 0.75, 0.0573], ["Cl", "2b", 0.25, 0.75, 0.6656]], "relaxed_in": "r²SCAN+rVV10", "starting_structure": "a measured one from the Crystallography Open Database"}, "notes_on_the_results": {"notes": ["Elastic constants in GPa (atoms relaxed under strains of about 1%, x along a and y in the plane of a and b, averaged over magnetic domains): C₁₁ = 84.9, C₁₂ = 28.6, C₁₃ = 19.5, C₂₂ = 223, C₂₃ = 17.0, C₃₃ = 33.6, C₄₄ = 13.1, C₅₅ = 16.8, C₆₆ = 50.3.", "A polycrystal, by Hill's mean: bulk modulus 41.5 GPa, shear modulus 27.6 GPa, Young's modulus 67.8 GPa, Poisson's ratio 0.23. The crystal is so anisotropic that the mean is only a rough guide, since Reuss's and Voigt's bounds put the bulk modulus between 30.4 and 52.5 GPa and the shear modulus between 20.8 and 34.5 GPa."]}, "run_times": {"this_calculation": ["Our DFT code, r²SCAN+rVV10 relaxation in a fixed cell for the elastic constants, 9 runs (12 atoms, 1,360 k-points, spin-polarised): from 1.7 min (4 steps) to 24 min (5 steps) on 16 vCPUs, summing to 59 min.", "Our DFT code, r²SCAN+rVV10 single point for the elastic constants (12 atoms, 1,360 k-points, spin-polarised): 29 s on 16 vCPUs (AMD EPYC).", "Together these used 16 vCPU-hours."]}}